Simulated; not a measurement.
{"material": "Sc₂Sb on Si(001)", "family": "metallic compounds on silicon and germanium", "design": {"semiconductor": "Si", "face": "(001)", "contact": "Sc2Sb"}, "name": "Sc₂Sb on Si(001)", "semiconductor": "Si", "semiconductor_face": "(001)", "contact": "Sc2Sb", "contact_structure": "relaxed from COD 8100587", "contact_space_group": "P4/nmm", "spin": "none, so any magnetic order is left out", "terminating_element": null, "segregated_element": null, "method": "Periodic cells of alternating semiconductor and contact, each with two interfaces and its own orientation of the contact, which takes the strain. The learned potential PET-MAD chose each cell's endings and arrangement. Our DFT code then relaxed all but the semiconductor's middle in r²SCAN (PAW, 480 eV). A barrier joins r²SCAN's Fermi level to the bulk's HSE06 band edges through the electrostatic potential in that middle, with spin–orbit coupling in the valence edge. It and the interface energy are means of the cell's two interfaces. The interface energy is against the bulk semiconductor and the strained contact, whose strain energy is the learned potential's, at the chemical potentials given, which are in the middle of any range that is left free, and against the pure element for any added atoms. That with no reservoir has each cell at the potentials that favour it least, of those that the two crystals allow. A relaxation has settled once its forces are under 0.12 eV/Å and the next step promises under 0.03 eV, or once they are under 0.35 eV/Å and two steps have gained under 0.03 eV.", "check_against_measurements": {"summary": "This method failed its comparison with measurements on such contacts. Against published barriers of 12 compound contacts on Si and Ge, half of them sputtered nitrides and most with one reading, it was 0.30 eV off (root mean square). The difference between two contacts was 0.36 eV off, which is worse than the 0.26 eV of predicting none, and had the right sign in only 7 of 18 pairs that differ by 0.2 eV or more. Three of the nitrides, including the worst miss, had an amorphous layer at the interface, which the calculation lacks, but it fails without them too. SiGe and interface energies are unchecked. So these values are this method's, and aren't known to be a real contact's.", "properties": {}}, "notes": ["every interface is clean and at 0 K; the search lets the outer 3 to 4 Å of each crystal mix, which for a reactive metal can take up most or all of the contact, as that may be only 11 Å thick", "the search is short and can miss the lowest arrangement, and the barriers have no image lowering or band bending", "the k-mesh is shifted to leave out the zone's centre, so states at a band's very edge aren't sampled; a negative barrier means that the Fermi level lies in the band, and its size is rough", "VASP supplied the band edges' small steps from the k-mesh to the true extrema, and the spin–orbit shift"], "caution": "Some of these results are doubtful; see the notes after them.", "electron_barrier_eV": 0.1, "hole_barrier_eV": 1.02, "hse06_band_gap_eV": 1.12, "interface_energy_J_per_m2": 0.33, "interface_energy_with_no_reservoir_J_per_m2": 0.96, "values_are": "means over the cells", "cells_without_a_result": 0, "barrier_standard_error_eV": 0.11, "barrier_standard_error_is": "from the difference between a cell's two interfaces", "chemical_potentials_against_the_elements_eV": {"Si": 0.0, "Sc": -0.69, "Sb": -1.37}, "cells": [{"contact_face": "(001)", "contact_strains_percent": [2.0, 2.0], "area_angstrom2": 74.0, "formula": "Sb12Sc33Si79", "electron_barrier_eV": 0.09, "hole_barrier_eV": 1.03, "interface_energy_J_per_m2": 0.34, "rough_electron_barriers_at_the_semiconductors_upper_and_lower_faces_from_the_field_in_its_middle_eV": [0.0, 0.18], "depth_of_the_deepest_atom_whose_bonding_differs_from_the_bulks_angstrom": 5.5, "k_mesh": [4, 4, 1], "largest_force_eV_per_angstrom": 0.046, "relaxation_settled": true, "thickest_mixed_layer_angstrom": 3.0, "contact_atoms": 45, "contact_atoms_over_3.6_angstrom_from_the_semiconductors": 19, "structure_from_the_learned_potential": {"lattice_angstrom": [[3.846, 7.693, 0.0], [-7.693, 3.846, 0.0], [-2.385, 1.652, 34.769]], "species": ["Sb", "Sb", "Sb", "Sb", "Sc", "Sc", "Sc", "Sc", "Si", "Si", "Sc", "Si", "Sc", "Sc", "Si", "Sc", "Si", "Sc", "Si", "Si", "Si", "Si", "Si", "Si", "Si", "Si", "Si", "Si", "Si", "Si", "Si", "Si", "Si", "Si", "Si", "Si", "Si", "Si", "Si", "Si", "Si", "Si", "Si", "Si", "Si", "Si", "Si", "Si", "Si", "Si", "Si", "Si", "Si", "Si", "Si", "Si", "Si", "Si", "Si", "Si", "Si", "Si", "Si", "Si", "Si", "Si", "Si", "Si", "Si", "Si", "Si", "Si", "Si", "Si", "Si", "Si", "Si", "Si", "Si", "Si", "Si", "Si", "Si", "Si", "Sc", "Sc", "Si", "Si", "Si", "Si", "Si", "Sc", "Sc", "Sc", "Sc", "Si", "Si", "Sc", "Si", "Sc", "Sb", "Sb", "Sb", "Sb", "Sc", "Sc", "Sc", "Sc", "Sc", "Sc", "Sc", "Sc", "Sb", "Sb", "Sb", "Sb", "Sc", "Sc", "Sc", "Sc", "Sc", "Sc", "Sc", "Sc"], "cartesian_positions_angstrom": [[0.962, 9.043, -14.026], [-4.895, 7.089, -13.928], [-2.848, 10.988, -13.932], [-1.005, 5.048, -13.879], [-2.044, 8.132, -13.473], [1.943, 6.153, -13.413], [0.007, 2.195, -13.356], [-3.834, 4.198, -13.275], [-0.143, 7.138, -11.882], [-4.138, 9.634, -10.956], [-5.708, 7.582, -11.037], [-0.062, 9.567, -11.259], [-5.92, 3.631, -10.865], [-1.793, 3.684, -10.691], [0.181, 1.905, -10.614], [2.01, 7.898, -10.532], [-3.81, 5.624, -10.426], [-2.176, 7.865, -10.358], [-0.059, 5.704, -10.037], [-5.736, 5.736, -8.94], [2.04, 5.73, -8.915], [-2.042, 5.703, -8.716], [-2.642, 1.956, -8.67], [-1.137, 9.684, -8.711], [-5.737, 7.666, -7.536], [1.924, 7.682, -7.506], [-5.752, 3.859, -7.5], [-1.91, 7.742, -7.471], [-1.957, 3.796, -7.391], [0.014, 7.656, -6.123], [-3.88, 3.878, -6.074], [-3.841, 7.703, -6.13], [-7.688, 3.848, -6.152], [0.03, 3.838, -6.141], [0.0, 9.616, -4.76], [-3.846, 5.77, -4.76], [-3.846, 9.616, -4.76], [0.0, 1.923, -4.76], [0.0, 5.77, -4.76], [1.923, 5.77, -3.4], [-1.923, 1.923, -3.4], [-1.923, 5.77, -3.4], [-1.923, 9.616, -3.4], [-5.77, 5.77, -3.4], [1.923, 7.693, -2.04], [-1.923, 3.846, -2.04], [-1.923, 7.693, -2.04], [-5.77, 3.846, -2.04], [-5.77, 7.693, -2.04], [-3.846, 7.693, -0.68], [-7.693, 3.846, -0.68], [0.0, 3.846, -0.68], [0.0, 7.693, -0.68], [-3.846, 3.846, -0.68], [-3.846, 9.616, 0.68], [0.0, 1.923, 0.68], [0.0, 5.77, 0.68], [0.0, 9.616, 0.68], [-3.846, 5.77, 0.68], [-1.923, 5.77, 2.04], [-1.923, 9.616, 2.04], [-5.77, 5.77, 2.04], [1.923, 5.77, 2.04], [-1.923, 1.923, 2.04], [-1.923, 7.693, 3.4], [-5.77, 3.846, 3.4], [-5.77, 7.693, 3.4], [1.923, 7.693, 3.4], [-1.923, 3.846, 3.4], [0.0, 3.846, 4.76], [0.0, 7.693, 4.76], [-3.846, 3.846, 4.76], [-3.846, 7.693, 4.76], [-3.846, 11.539, 4.76], [-0.008, 5.782, 6.077], [-0.019, 9.633, 6.06], [-3.849, 5.742, 6.149], [-3.928, 9.652, 6.146], [0.05, 1.876, 6.171], [-1.925, 9.663, 7.459], [-1.874, 5.686, 7.504], [-1.982, 2.021, 7.47], [1.79, 5.865, 7.59], [-5.7, 5.671, 7.663], [-3.895, 7.744, 8.132], [3.83, 7.787, 8.558], [-1.263, 7.686, 8.602], [1.058, 7.876, 8.723], [-1.209, 3.812, 8.796], [1.215, 3.86, 8.829], [-4.921, 3.63, 8.844], [-2.915, 2.44, 10.531], [-2.504, 9.385, 10.575], [-2.118, 5.839, 10.546], [1.861, 6.144, 10.651], [-0.325, 7.77, 10.784], [-4.734, 7.542, 10.821], [-5.027, 4.918, 11.072], [-7.594, 4.112, 11.242], [0.085, 3.048, 11.116], [-1.564, 1.167, 13.111], [-5.221, 2.906, 13.178], [-3.383, 6.765, 13.175], [0.506, 4.947, 13.216], [-0.525, 7.742, 13.477], [-4.293, 9.707, 13.526], [-2.41, 4.008, 13.533], [-6.3, 5.809, 13.734], [-3.37, 6.822, 16.067], [0.49, 4.906, 16.083], [-5.304, 2.961, 16.048], [-1.441, 1.043, 16.04], [-0.489, 7.777, 16.51], [-4.334, 9.696, 16.522], [-2.404, 3.932, 16.516], [-6.258, 5.863, 16.598], [-1.473, 5.862, 18.7], [-5.283, 7.771, 18.768], [-3.35, 2.0, 18.685], [-7.223, 3.931, 18.687], [-2.425, 8.719, 18.715], [1.432, 6.818, 18.705], [-4.319, 4.882, 18.662], [-0.491, 2.994, 18.689]]}, "structure_relaxed_in_r2scan": {"lattice_angstrom": [[3.846, 7.693, 0.0], [-7.693, 3.846, 0.0], [-2.362, 1.666, 34.777]], "species": ["Sb", "Sb", "Sb", "Sb", "Sc", "Sc", "Sc", "Sc", "Si", "Si", "Sc", "Si", "Sc", "Sc", "Si", "Sc", "Si", "Sc", "Si", "Si", "Si", "Si", "Si", "Si", "Si", "Si", "Si", "Si", "Si", "Si", "Si", "Si", "Si", "Si", "Si", "Si", "Si", "Si", "Si", "Si", "Si", "Si", "Si", "Si", "Si", "Si", "Si", "Si", "Si", "Si", "Si", "Si", "Si", "Si", "Si", "Si", "Si", "Si", "Si", "Si", "Si", "Si", "Si", "Si", "Si", "Si", "Si", "Si", "Si", "Si", "Si", "Si", "Si", "Si", "Si", "Si", "Si", "Si", "Si", "Si", "Si", "Si", "Si", "Si", "Sc", "Sc", "Si", "Si", "Si", "Si", "Si", "Sc", "Sc", "Sc", "Sc", "Si", "Si", "Sc", "Si", "Sc", "Sb", "Sb", "Sb", "Sb", "Sc", "Sc", "Sc", "Sc", "Sc", "Sc", "Sc", "Sc", "Sb", "Sb", "Sb", "Sb", "Sc", "Sc", "Sc", "Sc", "Sc", "Sc", "Sc", "Sc"], "cartesian_positions_angstrom": [[0.93, 9.044, -14.106], [-4.908, 7.117, -13.936], [-2.854, 11.0, -13.978], [-1.03, 5.046, -13.907], [-2.022, 8.169, -13.475], [1.975, 6.168, -13.411], [-0.024, 2.181, -13.346], [-3.862, 4.244, -13.26], [-0.108, 7.123, -11.908], [-4.148, 9.594, -10.94], [-5.686, 7.51, -11.025], [-0.016, 9.564, -11.501], [-5.942, 3.57, -10.892], [-1.789, 3.671, -10.622], [0.158, 1.873, -10.592], [1.999, 7.91, -10.509], [-3.825, 5.56, -10.444], [-2.163, 7.841, -10.366], [-0.04, 5.714, -10.037], [-5.73, 5.719, -8.939], [2.042, 5.728, -8.904], [-2.058, 5.73, -8.726], [-2.624, 1.954, -8.62], [-1.134, 9.674, -8.696], [-5.738, 7.658, -7.536], [1.927, 7.683, -7.488], [-5.759, 3.85, -7.493], [-1.906, 7.742, -7.452], [-1.95, 3.823, -7.386], [0.016, 7.659, -6.118], [-3.877, 3.878, -6.081], [-3.846, 7.703, -6.13], [-7.689, 3.849, -6.137], [0.034, 3.84, -6.136], [0.0, 9.616, -4.76], [-3.846, 5.77, -4.76], [-3.846, 9.616, -4.76], [0.0, 1.923, -4.76], [0.0, 5.77, -4.76], [1.923, 5.77, -3.4], [-1.923, 1.923, -3.4], [-1.923, 5.77, -3.4], [-1.923, 9.616, -3.4], [-5.77, 5.77, -3.4], [1.923, 7.693, -2.04], [-1.923, 3.846, -2.04], [-1.923, 7.693, -2.04], [-5.77, 3.846, -2.04], [-5.77, 7.693, -2.04], [-3.846, 7.693, -0.68], [-7.693, 3.846, -0.68], [0.0, 3.846, -0.68], [0.0, 7.693, -0.68], [-3.846, 3.846, -0.68], [-3.846, 9.616, 0.68], [0.0, 1.923, 0.68], [0.0, 5.77, 0.68], [0.0, 9.616, 0.68], [-3.846, 5.77, 0.68], [-1.923, 5.77, 2.04], [-1.923, 9.616, 2.04], [-5.77, 5.77, 2.04], [1.923, 5.77, 2.04], [-1.923, 1.923, 2.04], [-1.923, 7.693, 3.4], [-5.77, 3.846, 3.4], [-5.77, 7.693, 3.4], [1.923, 7.693, 3.4], [-1.923, 3.846, 3.4], [0.0, 3.846, 4.76], [0.0, 7.693, 4.76], [-3.846, 3.846, 4.76], [-3.846, 7.693, 4.76], [-3.846, 11.539, 4.76], [-0.012, 5.778, 6.102], [-0.011, 9.626, 6.067], [-3.864, 5.731, 6.159], [-3.92, 9.644, 6.104], [0.085, 1.902, 6.176], [-1.924, 9.649, 7.449], [-1.894, 5.692, 7.515], [-1.962, 2.057, 7.465], [1.816, 5.845, 7.59], [-5.666, 5.636, 7.746], [-3.87, 7.772, 8.151], [3.862, 7.716, 8.446], [-1.244, 7.697, 8.619], [1.063, 7.877, 8.657], [-1.173, 3.822, 8.788], [1.2, 3.806, 8.782], [-4.79, 3.574, 8.802], [-2.882, 2.347, 10.488], [-2.492, 9.411, 10.53], [-2.18, 5.857, 10.488], [1.82, 6.022, 10.501], [-0.323, 7.719, 10.805], [-4.689, 7.518, 10.871], [-5.123, 4.916, 10.955], [-7.765, 4.112, 11.136], [0.088, 3.015, 11.082], [-1.499, 1.239, 13.163], [-5.242, 2.982, 13.114], [-3.34, 6.787, 13.168], [0.49, 4.988, 13.141], [-0.503, 7.821, 13.454], [-4.312, 9.741, 13.456], [-2.397, 4.035, 13.515], [-6.252, 5.893, 13.68], [-3.363, 6.853, 16.027], [0.488, 4.946, 16.029], [-5.309, 2.992, 16.003], [-1.438, 1.061, 16.024], [-0.486, 7.806, 16.478], [-4.335, 9.722, 16.482], [-2.403, 3.96, 16.479], [-6.253, 5.898, 16.565], [-1.457, 5.87, 18.672], [-5.285, 7.799, 18.736], [-3.345, 2.031, 18.64], [-7.213, 3.964, 18.633], [-2.418, 8.731, 18.672], [1.429, 6.852, 18.685], [-4.308, 4.927, 18.639], [-0.487, 3.027, 18.666]]}}, {"contact_face": "(101)", "contact_strains_percent": [2.0, -3.1], "area_angstrom2": 74.0, "formula": "Sb12Sc32Si80", "electron_barrier_eV": 0.11, "hole_barrier_eV": 1.01, "interface_energy_J_per_m2": 0.32, "rough_electron_barriers_at_the_semiconductors_upper_and_lower_faces_from_the_field_in_its_middle_eV": [-0.09, 0.31], "depth_of_the_deepest_atom_whose_bonding_differs_from_the_bulks_angstrom": 4.4, "k_mesh": [4, 4, 1], "largest_force_eV_per_angstrom": 0.081, "relaxation_settled": true, "thickest_mixed_layer_angstrom": 2.5, "contact_atoms": 44, "contact_atoms_over_3.6_angstrom_from_the_semiconductors": 22, "structure_from_the_learned_potential": {"lattice_angstrom": [[3.846, 7.693, 0.0], [-7.693, 3.846, 0.0], [0.067, -4.414, 35.138]], "species": ["Sc", "Sc", "Sb", "Sb", "Sb", "Sb", "Sc", "Sc", "Sc", "Sc", "Si", "Sc", "Si", "Si", "Si", "Si", "Si", "Si", "Sc", "Si", "Si", "Sc", "Si", "Si", "Si", "Si", "Si", "Si", "Si", "Si", "Si", "Si", "Si", "Si", "Si", "Si", "Si", "Si", "Si", "Si", "Si", "Si", "Si", "Si", "Si", "Si", "Si", "Si", "Si", "Si", "Si", "Si", "Si", "Si", "Si", "Si", "Si", "Si", "Si", "Si", "Si", "Si", "Si", "Si", "Si", "Si", "Si", "Si", "Si", "Si", "Si", "Si", "Si", "Si", "Si", "Si", "Si", "Si", "Si", "Si", "Si", "Si", "Si", "Si", "Si", "Si", "Si", "Si", "Sc", "Sc", "Si", "Si", "Si", "Si", "Sc", "Si", "Sc", "Sc", "Sc", "Sc", "Sc", "Sc", "Sb", "Sb", "Sb", "Sb", "Sc", "Sc", "Sc", "Sc", "Sc", "Sc", "Sc", "Sc", "Sb", "Sb", "Sb", "Sb", "Sc", "Sc", "Sc", "Sc", "Sc", "Sc"], "cartesian_positions_angstrom": [[-5.434, 3.03, -14.379], [-3.559, 6.598, -14.139], [0.918, 9.428, -13.756], [-0.86, 5.532, -13.808], [-4.255, 9.569, -13.657], [-6.365, 5.685, -13.567], [-1.551, 8.262, -12.004], [1.839, 4.279, -11.692], [-2.043, 3.992, -11.603], [2.479, 8.07, -11.718], [-3.51, 6.363, -11.379], [-5.428, 4.46, -10.9], [0.301, 6.479, -10.94], [-3.468, 10.03, -10.705], [0.014, 2.298, -10.379], [-3.786, 2.223, -10.355], [-1.779, 6.25, -9.768], [2.16, 6.314, -9.458], [-4.0, 7.859, -9.135], [-1.824, 9.777, -8.929], [-1.884, 2.136, -8.907], [0.087, 4.526, -8.9], [-5.936, 5.918, -8.732], [-1.999, 4.013, -7.453], [1.985, 7.815, -7.619], [-1.809, 7.69, -7.682], [-5.816, 3.92, -7.478], [-5.787, 7.631, -7.165], [0.058, 7.684, -6.215], [-3.888, 3.869, -6.118], [-3.715, 7.677, -6.128], [-7.727, 3.851, -6.138], [-0.109, 3.846, -6.025], [0.0, 9.616, -4.76], [-3.846, 5.77, -4.76], [-3.846, 9.616, -4.76], [0.0, 1.923, -4.76], [0.0, 5.77, -4.76], [1.923, 5.77, -3.4], [-1.923, 1.923, -3.4], [-1.923, 5.77, -3.4], [-1.923, 9.616, -3.4], [-5.77, 5.77, -3.4], [1.923, 7.693, -2.04], [-1.923, 3.846, -2.04], [-1.923, 7.693, -2.04], [-5.77, 3.846, -2.04], [-5.77, 7.693, -2.04], [-3.846, 7.693, -0.68], [-7.693, 3.846, -0.68], [0.0, 3.846, -0.68], [0.0, 7.693, -0.68], [-3.846, 3.846, -0.68], [-3.846, 9.616, 0.68], [0.0, 1.923, 0.68], [0.0, 5.77, 0.68], [0.0, 9.616, 0.68], [-3.846, 5.77, 0.68], [-1.923, 5.77, 2.04], [-1.923, 9.616, 2.04], [-5.77, 5.77, 2.04], [1.923, 5.77, 2.04], [-1.923, 1.923, 2.04], [-1.923, 7.693, 3.4], [-5.77, 3.846, 3.4], [-5.77, 7.693, 3.4], [1.923, 7.693, 3.4], [-1.923, 3.846, 3.4], [0.0, 3.846, 4.76], [0.0, 7.693, 4.76], [-3.846, 3.846, 4.76], [-3.846, 7.693, 4.76], [-3.846, 11.539, 4.76], [-0.043, 5.756, 6.148], [-0.02, 9.586, 6.062], [-3.867, 5.795, 6.067], [-3.769, 9.629, 6.153], [-0.042, 1.924, 6.162], [-5.741, 5.769, 7.445], [1.96, 5.825, 7.457], [-2.046, 5.889, 7.51], [-2.03, 1.958, 7.496], [-1.815, 9.592, 7.536], [-5.079, 3.862, 8.72], [-5.557, 7.688, 8.803], [-2.528, 3.889, 8.814], [1.837, 7.746, 8.895], [-1.856, 7.784, 9.094], [-0.123, 5.428, 9.192], [0.146, 1.608, 9.619], [-3.865, 7.43, 10.402], [0.15, 7.698, 10.56], [-6.161, 3.424, 10.687], [-1.419, 3.652, 10.898], [2.79, 6.259, 10.979], [1.076, 3.756, 10.954], [-3.855, 4.788, 11.582], [-1.934, 8.744, 11.897], [-2.252, 1.589, 12.431], [-0.17, 5.628, 12.501], [-6.879, 4.314, 12.977], [-4.962, 7.743, 13.024], [-4.382, 2.828, 13.972], [-2.437, 6.612, 13.996], [2.078, 6.798, 14.007], [0.041, 3.024, 14.17], [-3.129, 9.409, 14.934], [-5.05, 5.535, 15.028], [-0.198, 7.943, 15.613], [-2.159, 4.095, 15.686], [1.5, 4.687, 16.19], [-0.439, 0.84, 16.18], [-3.269, 7.075, 16.848], [-5.203, 3.208, 16.836], [-0.731, 5.807, 17.783], [-2.645, 1.948, 17.799], [-3.993, 9.834, 17.803], [-5.925, 5.975, 17.846], [-1.421, 8.576, 18.733], [-3.354, 4.679, 18.739], [1.489, 7.109, 19.358], [-0.433, 3.272, 19.404], [-4.521, 7.684, 19.857], [-6.372, 3.774, 19.899]]}, "structure_relaxed_in_r2scan": {"lattice_angstrom": [[3.846, 7.693, 0.0], [-7.693, 3.846, 0.0], [0.018, -4.439, 35.158]], "species": ["Sc", "Sc", "Sb", "Sb", "Sb", "Sb", "Sc", "Sc", "Sc", "Sc", "Si", "Sc", "Si", "Si", "Si", "Si", "Si", "Si", "Sc", "Si", "Si", "Sc", "Si", "Si", "Si", "Si", "Si", "Si", "Si", "Si", "Si", "Si", "Si", "Si", "Si", "Si", "Si", "Si", "Si", "Si", "Si", "Si", "Si", "Si", "Si", "Si", "Si", "Si", "Si", "Si", "Si", "Si", "Si", "Si", "Si", "Si", "Si", "Si", "Si", "Si", "Si", "Si", "Si", "Si", "Si", "Si", "Si", "Si", "Si", "Si", "Si", "Si", "Si", "Si", "Si", "Si", "Si", "Si", "Si", "Si", "Si", "Si", "Si", "Si", "Si", "Si", "Si", "Si", "Sc", "Sc", "Si", "Si", "Si", "Si", "Sc", "Si", "Sc", "Sc", "Sc", "Sc", "Sc", "Sc", "Sb", "Sb", "Sb", "Sb", "Sc", "Sc", "Sc", "Sc", "Sc", "Sc", "Sc", "Sc", "Sb", "Sb", "Sb", "Sb", "Sc", "Sc", "Sc", "Sc", "Sc", "Sc"], "cartesian_positions_angstrom": [[-5.376, 3.072, -14.336], [-3.476, 6.626, -14.201], [0.976, 9.454, -13.749], [-0.786, 5.542, -13.821], [-4.204, 9.581, -13.694], [-6.298, 5.739, -13.61], [-1.472, 8.282, -12.035], [1.824, 4.309, -11.751], [-1.998, 4.011, -11.616], [2.463, 8.067, -11.704], [-3.485, 6.383, -11.429], [-5.385, 4.504, -10.891], [0.334, 6.496, -10.915], [-3.479, 10.047, -10.676], [0.018, 2.282, -10.346], [-3.787, 2.242, -10.351], [-1.752, 6.288, -9.827], [2.17, 6.298, -9.444], [-4.008, 7.826, -9.175], [-1.835, 9.796, -8.92], [-1.902, 2.12, -8.903], [0.045, 4.526, -8.913], [-5.924, 5.876, -8.681], [-2.017, 4.004, -7.447], [1.976, 7.798, -7.61], [-1.823, 7.687, -7.697], [-5.836, 3.898, -7.432], [-5.786, 7.661, -7.192], [0.045, 7.685, -6.213], [-3.897, 3.864, -6.102], [-3.728, 7.682, -6.122], [-7.745, 3.842, -6.11], [-0.114, 3.84, -6.038], [0.0, 9.616, -4.76], [-3.846, 5.77, -4.76], [-3.846, 9.616, -4.76], [0.0, 1.923, -4.76], [0.0, 5.77, -4.76], [1.923, 5.77, -3.4], [-1.923, 1.923, -3.4], [-1.923, 5.77, -3.4], [-1.923, 9.616, -3.4], [-5.77, 5.77, -3.4], [1.923, 7.693, -2.04], [-1.923, 3.846, -2.04], [-1.923, 7.693, -2.04], [-5.77, 3.846, -2.04], [-5.77, 7.693, -2.04], [-3.846, 7.693, -0.68], [-7.693, 3.846, -0.68], [0.0, 3.846, -0.68], [0.0, 7.693, -0.68], [-3.846, 3.846, -0.68], [-3.846, 9.616, 0.68], [0.0, 1.923, 0.68], [0.0, 5.77, 0.68], [0.0, 9.616, 0.68], [-3.846, 5.77, 0.68], [-1.923, 5.77, 2.04], [-1.923, 9.616, 2.04], [-5.77, 5.77, 2.04], [1.923, 5.77, 2.04], [-1.923, 1.923, 2.04], [-1.923, 7.693, 3.4], [-5.77, 3.846, 3.4], [-5.77, 7.693, 3.4], [1.923, 7.693, 3.4], [-1.923, 3.846, 3.4], [0.0, 3.846, 4.76], [0.0, 7.693, 4.76], [-3.846, 3.846, 4.76], [-3.846, 7.693, 4.76], [-3.846, 11.539, 4.76], [-0.046, 5.764, 6.144], [-0.029, 9.586, 6.063], [-3.874, 5.798, 6.073], [-3.773, 9.635, 6.151], [-0.042, 1.924, 6.158], [-5.745, 5.769, 7.454], [1.958, 5.842, 7.459], [-2.055, 5.903, 7.522], [-2.032, 1.959, 7.482], [-1.831, 9.606, 7.543], [-5.05, 3.861, 8.726], [-5.57, 7.701, 8.79], [-2.535, 3.862, 8.81], [1.85, 7.762, 8.893], [-1.872, 7.822, 9.124], [-0.155, 5.445, 9.201], [0.189, 1.618, 9.688], [-3.89, 7.41, 10.411], [0.16, 7.716, 10.54], [-6.138, 3.389, 10.673], [-1.438, 3.634, 10.884], [2.816, 6.285, 10.952], [1.086, 3.836, 10.927], [-3.887, 4.784, 11.618], [-1.91, 8.717, 11.904], [-2.228, 1.577, 12.468], [-0.165, 5.632, 12.527], [-6.87, 4.258, 12.979], [-4.975, 7.697, 12.99], [-4.363, 2.802, 13.977], [-2.439, 6.589, 14.002], [2.072, 6.779, 14.011], [0.052, 3.004, 14.152], [-3.128, 9.383, 14.926], [-5.066, 5.509, 15.016], [-0.195, 7.932, 15.615], [-2.155, 4.082, 15.673], [1.485, 4.684, 16.181], [-0.45, 0.818, 16.173], [-3.265, 7.065, 16.836], [-5.203, 3.192, 16.83], [-0.729, 5.79, 17.792], [-2.638, 1.947, 17.804], [-4.003, 9.822, 17.799], [-5.922, 5.977, 17.836], [-1.42, 8.556, 18.727], [-3.352, 4.683, 18.736], [1.483, 7.112, 19.372], [-0.421, 3.266, 19.408], [-4.518, 7.676, 19.864], [-6.364, 3.778, 19.866]]}}], "notes_on_the_results": {"notes": ["at electron barriers under 0.11 eV the Fermi level is inside r²SCAN's own conduction band, whose electrons may hold the barrier up", "in all of its cells the two crystals have mixed, so the interface isn't abrupt: the barrier there is that of the mixed layer found, and not of the contact's own crystal and face, and the interface energy includes the heat of that reaction, as far as this thin cell and short search let it go", "the search could add or remove atoms at the chemical potentials given, as if from a reservoir, and the interface energy includes what that gained; had the two crystals been their only source, with pure elements left over, the same cells would give 0.96 J/m², or less if those elements reacted in turn"]}, "run_times": ["structure search with the learned potential PET-MAD, 2 runs (124 atoms): 418 to 482 s each on 16 vCPUs (Intel Xeon).", "r²SCAN relaxation in our DFT code, 2 runs (124 atoms): 175 to 283 s each on 16 vCPUs (AMD EPYC).", "r²SCAN single point in our DFT code (124 atoms): 537 s on 16 vCPUs (Intel Xeon).", "r²SCAN single point in our DFT code (124 atoms): 113 s on 16 vCPUs (Intel Xeon)."]}